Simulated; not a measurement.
{"formula": "Ca3Ni7Al2", "space_group": "R-3m", "property": "electric field gradients and quadrupole couplings", "method": {"name": "r²SCAN", "program": "our DFT code", "known_error": "In our tests on 74 crystals, 83 quadrupole couplings of various elements lay typically 10% from the measured ones, and within 25% four times in five, though small ones can be far off."}, "notes": ["The gradients are for atoms at rest. Vzz is the tensor's principal value of largest size. A coupling is the size of eQVzz/h, for the isotope's tabulated quadrupole moment Q (Stone, IAEA, INDC(NDS)-0833, 2021). A site's number counts its element's sites in the structure's order."], "caution": "Some of these results are doubtful; see the notes after them.", "values": {"sites": {"Ca1": {"Vzz_1e21_V_per_m2": 2.15, "asymmetry": 0.0, "isotope": "43Ca", "quadrupole_coupling_size_MHz": 2.12, "highest_NQR_line_MHz": 0.455}, "Ca2": {"Vzz_1e21_V_per_m2": 0.28, "asymmetry": 0.0, "isotope": "43Ca", "quadrupole_coupling_size_MHz": 0.272, "highest_NQR_line_MHz": 0.058}, "Ni1": {"Vzz_1e21_V_per_m2": -1.97, "asymmetry": 0.0, "isotope": "61Ni", "quadrupole_coupling_size_MHz": 7.72, "highest_NQR_line_MHz": 3.86}, "Ni2": {"Vzz_1e21_V_per_m2": -3.48, "asymmetry": 0.75, "isotope": "61Ni", "quadrupole_coupling_size_MHz": 13.6, "highest_NQR_line_MHz": 7.43}, "Al": {"Vzz_1e21_V_per_m2": -2.8, "asymmetry": 0.0, "Vzz_axis": "along c", "isotope": "27Al", "quadrupole_coupling_size_MHz": 9.91, "highest_NQR_line_MHz": 2.97}}}, "structure": {"cell": {"a": 5.165, "c": 23.369}, "sites": [["Ca", "3a", 0, 0, 0], ["Ca", "6c", 0, 0, 0.1404], ["Ni", "3b", 0, 0, 0.5], ["Ni", "18h", 0.1625, 0.8375, 0.4142], ["Al", "6c", 0, 0, 0.3317]], "relaxed_in": "r²SCAN", "starting_structure": "a calculated one from the Alexandria database"}, "ground_state": {"method": "r²SCAN", "program": "our DFT code", "energy_above_hull_meV_per_atom": 20, "magnetic_order": "none"}, "notes_on_the_results": {"notes": ["By Löwdin's projections, Al's p orbital along the axis of Vzz holds 0.94 electrons, and the two across it 0.78 each on average. These counts move charge from anions to cations, so they compare only between sites with like neighbours, and to about 0.03 electron. In our tests an imbalance of under 0.2 electron followed the gradient poorly.", "The gradient at Ni1 and Ni2 is less sure than the known error says. In our repeats of gradients over 0.3 × 10²¹ V/m² that passed our other checks, our DFT code's and VASP's sizes differed by over a quarter at 17 of 48 sites of Ni and 12 of 44 of Ir, against 4% of all others.", "At Ca1, Ca2, Ni1 and Ni2, a coarser mesh of k-points may change the gradient by up to a quarter, or by 0.04 × 10²¹ V/m² where it is small."]}, "run_times": {"this_property": ["Our DFT code, r²SCAN single point with electric field gradients (12 atoms, 1,323 k-points): 16 s on 16 vCPUs (AMD EPYC).", "Our DFT code, r²SCAN single point with electric field gradients (12 atoms, 500 k-points): 26 s on 4 vCPUs (AMD EPYC).", "Our DFT code, r²SCAN single point (12 atoms, 500 k-points): 30 s on 4 vCPUs (AMD EPYC).", "Together these used 8.0 vCPU-minutes."]}}